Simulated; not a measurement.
{"formula": "Fe3V5O16", "space_group": "P2", "property": "relaxed structure and formation energy", "method": {"name": "r²SCAN+U (U = 2.5 eV on Fe and 1 eV on V)", "program": "dft", "known_error": "On oxides and halides with a U in our tests, it missed measured formation enthalpies by 0.03 eV per atom and volumes by 1% on average. Its competing phases and elements may have used any of our builds. Put on one zero, their energies agreed within 0.13 meV per atom in nine of ten, but about one magnetic run in fifty ended in another state."}, "notes": ["A learned potential took the relaxation's first steps, and DFT finished it. No distortion of lower symmetry was looked for, except any that an order of spins or orbitals brings, so the crystal may be unstable against one.", "The hull is built from a list of measured and predicted phases of these elements, in the same method. Most of those were relaxed by a learned potential and then loosely by DFT, which in a few left the potential's cell as it was.", "The energies of the metals with a U, and of O₂, F₂ and Cl₂, each have a shift that is fitted to measured formation enthalpies.", "A label such as Fe1 counts that element's sites, in the structure's order.", "The formation energy is relative to Fe's fitted energy, V's fitted energy and O₂'s fitted energy.", "Our list of phases has no other structure of this formula, so none was compared.", "r²SCAN+U can choose the wrong magnetic order, or give one to a crystal that really has none."], "caution": "Some of these results are doubtful; see the notes after them.", "values": {"formation_energy_eV_per_atom": -2.136, "energy_above_hull_meV_per_atom": 34, "band_gap_eV": 0.0, "states_at_fermi_level_per_eV_per_atom": 0.011, "unenhanced_sommerfeld_coefficient_mJ_per_K2_per_mol_of_atoms": 0.03, "density_g_per_cm3": 4.74, "volume_Å3_per_atom": 9.91, "magnetic_order": "ferrimagnetic", "kind_of_order_is_decided_in_this_method": true, "net_moment_μB_per_formula_unit": 3.0, "dimensions_of_bonding": 3, "is_polar": true, "nearest_neighbours_Å": {"V–O": 1.74, "Fe–O": 1.93}, "neighbours": {"Fe1, Fe2 and Fe3": "6 O at 1.93 to 2.12 Å [FeO₆ octahedron, angles 76 to 107°]", "V1 and V5": "6 O at 1.78 to 2.10 Å [VO₆ octahedron, uneven bonds, angles 76 to 108°]", "V2 and V4": "6 O (4 at 1.74 to 1.85 and 2 at 2.09 to 2.16 Å) [VO₆ octahedron, uneven bonds, angles 75 to 105°]", "V3": "6 O (2 at 1.76, 2 at 1.84 and 2 at 2.06 Å) [VO₆ octahedron, uneven bonds, angles 76 to 102°]", "O1": "1 V at 1.83 Å and 2 Fe at 1.96 and 2.07 Å", "O2 and O6": "2 V at 1.78 to 1.94 Å and 1 Fe at 2.10 to 2.12 Å", "O3, O4 and O5": "2 V (1 at 1.74 to 1.76 and 1 at 2.08 to 2.16 Å) and 1 Fe at 2.01 to 2.02 Å", "O7": "2 V at 1.84 and 2.09 Å and 1 Fe at 1.93 Å", "O8": "2 V at 1.85 and 2.06 Å and 1 Fe at 1.96 Å"}, "shortest_distances_of_other_pairs_Å": {"Fe–V": 3.08, "V–V": 3.1, "Fe–Fe": 3.56}, "lowest_mixture_of_other_formulas": [{"formula": "Fe2V4O13", "space_group": "P2_1/c", "share_of_atoms": 0.594, "formation_energy_eV_per_atom": -2.169, "structure_is_from": "the Materials Project"}, {"formula": "VO2", "space_group": "P2_1/c", "share_of_atoms": 0.25, "formation_energy_eV_per_atom": -2.465, "structure_is_from": "our own calculations"}, {"formula": "Fe2O3", "space_group": "R-3c", "share_of_atoms": 0.156, "formation_energy_eV_per_atom": -1.703, "structure_is_from": "the Materials Project"}], "energy_above_that_mixture_meV_per_atom": 34}, "structure": {"cell": {"a": 4.483, "b": 10.978, "c": 4.831, "beta": 90.35}, "sites": [["Fe", "1a", 0, 0, 0], ["Fe", "1b", 0, 0.3261, 0.5], ["Fe", "1c", 0.5, 0.7475, 0], ["V", "1a", 0, 0.5004, 0], ["V", "1b", 0, 0.8203, 0.5], ["V", "1c", 0.5, 0.252, 0], ["V", "1d", 0.5, 0.0745, 0.5], ["V", "1d", 0.5, 0.5738, 0.5], ["O", "2e", 0.2127, 0.8547, 0.8145], ["O", "2e", 0.2294, 0.4789, 0.3369], ["O", "2e", 0.2396, 0.3524, 0.8493], ["O", "2e", 0.2455, 0.9753, 0.3448], ["O", "2e", 0.2602, 0.7246, 0.3481], ["O", "2e", 0.2706, 0.5971, 0.8358], ["O", "2e", 0.2807, 0.2209, 0.3137], ["O", "2e", 0.2801, 0.1088, 0.8131]], "relaxed_in": "r²SCAN+U (U = 2.5 eV on Fe and 1 eV on V)", "before_relaxation": {"source": "a calculated one from the Alexandria database", "space_group": "P2", "cell": {"a": 4.538, "b": 11.091, "c": 4.928, "beta": 90.42}, "sites": [["Fe", "1a", 0, 0, 0], ["Fe", "1b", 0, 0.3335, 0.5], ["Fe", "1c", 0.5, 0.7469, 0], ["V", "1a", 0, 0.5014, 0], ["V", "1b", 0, 0.8264, 0.5], ["V", "1c", 0.5, 0.2515, 0], ["V", "1d", 0.5, 0.0811, 0.5], ["V", "1d", 0.5, 0.5793, 0.5], ["O", "2e", 0.2138, 0.8573, 0.8147], ["O", "2e", 0.2273, 0.4802, 0.3364], ["O", "2e", 0.2382, 0.3545, 0.8485], ["O", "2e", 0.2423, 0.9789, 0.3457], ["O", "2e", 0.2617, 0.728, 0.3459], ["O", "2e", 0.2724, 0.6014, 0.8351], ["O", "2e", 0.2803, 0.2239, 0.3169], ["O", "2e", 0.2806, 0.111, 0.8166]]}}, "notes_on_the_results": {"notes": ["The states at the Fermi level are averaged over about 0.1 eV. The mesh of k-points doesn't resolve so few, so they and the Sommerfeld coefficient are only rough.", "Through their 6 O, Fe1 and Fe3 each share edges with 2 V, and corners with 2 Fe (Fe–O–Fe 125°) and 6 V. Through its 6 O, Fe2 shares edges with 2 V, and corners with 8 V. Through their 6 O, V1 and V5 each share edges with 2 Fe, and corners with 2 Fe and 6 V (V–O–V 131 to 133°). Through its 6 O, V2 shares edges with 2 Fe, and corners with 4 Fe and 4 V (V–O–V 132°). Through their 6 O, V3 and V4 each share edges with 2 V, and corners with 6 Fe and 2 V (V–O–V 132 to 133°).", "The relaxed crystal is itself among the listed phases, one from Alexandria.", "Occupations of the d shells' natural orbitals, out of 1 for each spin, with U = 2.5 eV on Fe and 1 eV on V: Fe1, majority 0.99 × 3, 0.98 × 2 and minority 0.26, 0.25, 0.11, 0.08, 0.07; Fe2, majority 0.99 × 3, 0.98 × 2 and minority 0.25, 0.24, 0.13, 0.09, 0.07; Fe3, majority 0.99 × 3, 0.98 × 2 and minority 0.24 × 2, 0.14, 0.10, 0.08; V1, majority 0.89, 0.37, 0.33, 0.32, 0.22 and minority 0.28 × 2, 0.19, 0.17, 0.11. Other sites are left out.", "The electrons with a U may settle in several states, and this is the lowest that a search found in this cell.", "Any gap is under 0.05 eV, as the valence and conduction bands touch or nearly do. They are at most 0.01 eV apart.", "The crystal comes out as a metal with its U, which suits insulators: a U favours moments, and an order of charges or orbitals that would open a gap can be missed."]}, "run_times": {"relaxation_and_ground_state": ["The learned potential PET-OMat, first guess at the structure, which DFT may not use (24 atoms): 14 s on 4 vCPUs (AMD EPYC).", "r²SCAN+U single point, 28 runs: from 14 s (24 atoms, 48 k-points, spin-polarised) to 2.0 min (48 atoms, 200 k-points, spin-polarised) on 16 vCPUs, summing to 18 min.", "r²SCAN+U single point, 5 runs (24 atoms, 24 k-points, spin-polarised, light settings): 21 to 28 s each on 4 vCPUs (AMD EPYC), summing to 2.2 min.", "r²SCAN+U search for the lowest filling of the orbitals, 2 runs (24 atoms, 12 k-points, spin-polarised, light settings): 28 s to 6.6 min each on 4 vCPUs (AMD EPYC).", "r²SCAN+U relaxation, 3 runs (spin-polarised): from 65 s (24 atoms, 80 k-points, 9 steps) to 5.0 min (48 atoms, 80 k-points, 7 steps) on 16 vCPUs (AMD EPYC), summing to 7.4 min.", "r²SCAN+U single point with band energies, 5 runs (24 atoms, 400 k-points, spin-polarised): from 51 s (bands at 16 k-points) to 2.2 min (bands at 302 k-points) on 16 vCPUs (AMD EPYC), summing to 6.5 min.", "Together these used 9.1 vCPU-hours."]}}